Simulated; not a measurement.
{"formula": "Mg9InBi2", "space_group": "P4/mmm", "property": "plasma frequency and Fermi velocity", "method": {"name": "r²SCAN", "program": "The DFT code and BoltzTraP2 26.3.1", "known_error": "In our tests on 28 metals, its plasma frequencies missed the measured ones by 13% in the median and were mostly too high, most of all in the magnets Fe and FeSn, at 1.7 and 2.6 times the measured."}, "notes": ["BoltzTraP2 interpolated the bands from 1265 irreducible k-points. The sums over the Fermi surface are at 300 K, without spin–orbit coupling. The plasma frequency is Drude's, unscreened. All electrons are taken to have one mean free path λ, which isn't calculated. Correlations that make electrons heavier are left out."], "values": {"plasma_frequency_eV": 5.82, "rms_fermi_velocity_1e5_m_per_s": 9.62, "resistivity_times_mean_free_path_1e-16_ohm_m2": 14.5, "lowest_plasma_frequency_eV": 5.09, "highest_plasma_frequency_eV": 6.16, "resistivity_times_mean_free_path_along_best_axis_1e-16_ohm_m2": 13.0, "resistivity_times_mean_free_path_along_worst_axis_1e-16_ohm_m2": 18.9}, "structure": {"cell": {"a": 4.52, "c": 13.668}, "sites": [["Mg", "1a", 0, 0, 0], ["Mg", "2e", 0, 0.5, 0.5], ["Mg", "2g", 0, 0, 0.3282], ["Mg", "4i", 0, 0.5, 0.1562], ["In", "1c", 0.5, 0.5, 0], ["Bi", "2h", 0.5, 0.5, 0.3323]], "relaxed_in": "r²SCAN", "starting_structure": "a calculated one from the Alexandria database"}, "ground_state": {"method": "r²SCAN", "program": "dft", "energy_above_hull_meV_per_atom": 53, "magnetic_order": "none"}, "notes_on_the_results": {"notes": ["The plasma frequency is 6.16 eV in the ab plane and 5.09 along c, with a root mean square of 5.82. On their own k-mesh, these sums have 0.33 states per eV and atom at the Fermi level.", "The resistivity times λ is 13.0 × 10⁻¹⁶ Ω m² in the ab plane and 18.9 along c, with a harmonic mean of 14.5."]}, "run_times": {"this_property": ["r²SCAN single point with band energies (12 atoms, 144 k-points, bands at 40 k-points): 20 s on 4 vCPUs (AMD EPYC).", "r²SCAN single point with band energies, 8 runs (12 atoms, 144 k-points): from 10 s (bands at 84 k-points) to 43 s (bands at 1,265 k-points) on 16 vCPUs (AMD EPYC), summing to 3.0 min.", "BoltzTraP2, band interpolation and Boltzmann transport, 5 runs (12 atoms, 9 bands): from 8 s (40 irreducible k-points) to 20 s (1,265 irreducible k-points) on 4 vCPUs (AMD EPYC), summing to 66 s.", "Together these used 53 vCPU-minutes."]}}